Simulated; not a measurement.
{"formula": "SrHfO3", "space_group": "Pnma", "property": "relaxed structure and ground state", "method": {"name": "revPBE+D3", "program": "dft", "in_general": "The crystal is relaxed with density functional theory in a plane-wave PAW code, using revPBE+D3, with spin. That is revPBE, a GGA functional, with the D3(BJ) correction for dispersion forces. DFT starts from a learned potential's guess (PET-MAD or PET-OMat) where that lies near the starting structure, and from the starting structure too where the guess goes far. A few collinear magnetic orders are tried wherever a moment survives, and the relaxation keeps the starting symmetry unless such an order lowers it. All this is at 0 K, for perfectly ordered crystals, without zero-point energy, spin–orbit coupling or a Hubbard U."}, "values": {"volume_Å3_per_atom": 13.76, "density_g_per_cm3": 7.58, "formation_energy_eV_per_atom": -3.352, "band_gap_eV": 4.28, "least_direct_gap_eV": 4.28, "magnetic_order": "none"}, "structure": {"cell": {"a": 5.816, "b": 8.185, "c": 5.778}, "sites": [["Sr", "4c", 0.0282, 0.25, 0.494], ["Hf", "4a", 0, 0, 0], ["O", "4c", 0.4836, 0.25, 0.5729], ["O", "8d", 0.2154, 0.5382, 0.7152]], "relaxed_in": "revPBE+D3", "starting_structure": "a calculated one from the Materials Project", "before_relaxation": {"space_group": "Pnma", "cell": {"a": 5.777, "b": 8.141, "c": 5.761}, "sites": [["Sr", "4c", 0.0244, 0.25, 0.4948], ["Hf", "4a", 0, 0, 0], ["O", "4c", 0.4866, 0.25, 0.5663], ["O", "8d", 0.2193, 0.5348, 0.7193]]}}, "notes_on_the_results": {"notes": ["Relaxed SrHfO₃: space group Pnma, 20 atoms in the primitive cell, 13.76 Å³ per atom, 7.58 g/cm³", "Neighbours: Sr has 10 O at 2.52 to 3.29 Å [2 more O at 3.42 Å]. Hf has 6 O at 2.09 Å [HfO₆ octahedron]. O1 has 2 Hf at 2.09 Å (156° apart) and 4 Sr (2 at 2.52 to 2.69 and 2 at 3.20 to 3.29 Å). O2 has 2 Hf at 2.09 Å (157° apart) and 3 Sr (1 at 2.54, 1 at 2.80 and 1 at 2.90 Å). The shortest Sr–Hf distance is 3.42 Å.", "Formation energy: −3.352 eV per atom, from fcc Sr (space group Fm-3m), hcp Hf (space group P6_3/mmc) and O₂ molecules.", "Magnetism: no moments survive from a start with parallel spins.", "Band gap (revPBE+D3): 4.28 eV, direct, at Γ."]}, "run_times": {"this_calculation": ["revPBE+D3 single point, 2 runs (20 atoms): 14 s (36 k-points, spin-polarised) and 16 s (150 k-points) on 4 vCPUs (AMD EPYC).", "revPBE+D3 relaxation (20 atoms, 36 k-points, 5 steps): 20 s on 4 vCPUs (AMD EPYC).", "revPBE+D3 single point with band energies (20 atoms, 36 k-points, bands at 72 k-points): 18 s on 16 vCPUs (AMD EPYC).", "revPBE+D3 single point with band energies (20 atoms, 36 k-points, bands at 4 k-points): 9 s on 4 vCPUs (AMD EPYC).", "s-dftd3, D3 dispersion energies at several volumes (20 atoms): 1 s on 4 vCPUs (AMD EPYC).", "Together these used 8.8 vCPU-minutes."]}}